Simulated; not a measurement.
{"formula": "Ba2Si3O8", "space_group": "P2_1", "property": "Bader charges", "method": {"name": "r²SCAN, with Bader's analysis of the density", "program": "our DFT code", "known_error": "In our tests on over 100 crystals, our DFT code's and VASP's mean charges of an element differed by 0.01 e in the median, and by about 0.3 e at most, in perchlorates, where our DFT code's match a calculation with all the electrons."}, "notes": ["Sites are numbered by element in the order of the structure's list, and are given only where an element's atoms differ by 0.05 e or more.", "A Bader charge is not an oxidation state: in a salt it's usually smaller, and in an alloy it also counts how the atoms share the space.", "Our own script averages the atoms' charges, and gives any maximum of the density on a bond between two like atoms of a non-metal or metalloid to those atoms.", "The remaining notes are on the crystal's structure and ground state.", "The gap in r²SCAN is typically 20 to 30% too narrow, by our tests."], "structure": {"cell": {"a": 12.471, "b": 4.693, "c": 13.992, "beta": 93.49}, "sites": [["Ba", "2a", 0.0819, 0, 0.1108], ["Ba", "2a", 0.083, 0.9548, 0.6113], ["Ba", "2a", 0.356, 0.4677, 0.5308], ["Ba", "2a", 0.3568, 0.4557, 0.0328], ["Si", "2a", 0.1497, 0.0222, 0.3886], ["Si", "2a", 0.1506, 0.9312, 0.8884], ["Si", "2a", 0.2236, 0.4324, 0.7753], ["Si", "2a", 0.2239, 0.5289, 0.2758], ["Si", "2a", 0.4715, 0.5256, 0.812], ["Si", "2a", 0.4749, 0.5269, 0.3123], ["O", "2a", 0.0293, 0.9532, 0.4153], ["O", "2a", 0.0309, 0.0097, 0.9152], ["O", "2a", 0.1409, 0.6032, 0.8424], ["O", "2a", 0.1468, 0.356, 0.3474], ["O", "2a", 0.184, 0.8576, 0.2899], ["O", "2a", 0.1898, 0.1004, 0.7923], ["O", "2a", 0.213, 0.4495, 0.1659], ["O", "2a", 0.2135, 0.4991, 0.6644], ["O", "2a", 0.2352, 0.9541, 0.9787], ["O", "2a", 0.2347, 0.9819, 0.4778], ["O", "2a", 0.3429, 0.49, 0.8272], ["O", "2a", 0.3457, 0.497, 0.3252], ["O", "2a", 0.4649, 0.9469, 0.5887], ["O", "2a", 0.4657, 0.9445, 0.0901], ["O", "2a", 0.4962, 0.8587, 0.7855], ["O", "2a", 0.4987, 0.3593, 0.7136]], "relaxed_in": "r²SCAN", "starting_structure": "a calculated one from the Materials Project"}, "values": {"mean_charges_e": {"Ba": 1.67, "Si": 3.32, "O": -1.66}, "charges_of_unlike_sites_e": {"O1": -1.62, "O2": -1.62, "O3": -1.7, "O4": -1.7, "O5": -1.7, "O6": -1.7, "O7": -1.63, "O8": -1.63, "O9": -1.63, "O10": -1.62, "O11": -1.7, "O12": -1.7, "O13": -1.62, "O14": -1.62, "O15": -1.7, "O16": -1.7}, "mean_basin_volumes_Å3": {"Ba": 25.6, "Si": 2.8, "O": 17.9}}, "ground_state": {"method": "r²SCAN", "program": "our DFT code", "energy_above_hull_meV_per_atom": 0, "magnetic_order": "none"}, "run_times": {"this_property": ["Our DFT code, r²SCAN single point with Bader charges (52 atoms, 48 k-points): 86 s on 16 vCPUs (AMD EPYC)."]}}